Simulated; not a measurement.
{"formula": "ErCo3P2", "space_group": "Pmmn", "property": "Bader charges", "method": {"name": "r²SCAN, with Bader's analysis of the density", "program": "our DFT code", "known_error": "In our tests on ten compounds of lanthanides with 4f in the core, our DFT code's charge on the lanthanide was 0.03 to 0.08 e higher than VASP's, and no other element's differed by more."}, "notes": ["Sites are numbered by element in the order of the structure's list, and are given only where an element's atoms differ by 0.05 e or more.", "A Bader charge is not an oxidation state: in a salt it's usually smaller, and in an alloy it also counts how the atoms share the space.", "Our own script averages the atoms' charges, and gives any maximum of the density on a bond between two like atoms of a non-metal or metalloid to those atoms.", "Electrons between the atoms, as in an electride, count as an atom's unless the density has a maximum there.", "The remaining notes are on the crystal's structure and ground state.", "Er is calculated as trivalent, with its 4f electrons held in the core, so their moment and levels are left out. Its PAW file is pslibrary's, regenerated with an added f projector that was set by agreement with VASP.", "r²SCAN puts the magnetic metals Cr, Fe and Co too low in energy beside many of their compounds, so one that has been made can seem unstable, most of all where that element is among its competing phases.", "r²SCAN can give a metal moments that are too large, or that the real one lacks, and can choose the wrong order."], "values": {"mean_charges_e": {"Er": 1.64, "Co": 0.0, "P": -0.82}, "charges_of_unlike_sites_e": {"Co1": 0.01, "Co2": 0.4, "Co3": -0.52, "Co4": 0.05, "Co5": -0.03, "Co6": 0.03, "P1": -0.83, "P2": -0.83, "P3": -0.72, "P4": -0.9}, "mean_basin_volumes_Å3": {"Er": 13.5, "Co": 11.1, "P": 14.8}}, "structure": {"origin_choice": 2, "cell": {"a": 3.662, "b": 10.384, "c": 12.048}, "sites": [["Er", "2a", 0.25, 0.25, 0.0217], ["Er", "4e", 0.25, 0.0678, 0.294], ["Co", "2a", 0.25, 0.25, 0.487], ["Co", "2b", 0.25, 0.75, 0.3442], ["Co", "2b", 0.25, 0.75, 0.7968], ["Co", "4e", 0.25, 0.1295, 0.7903], ["Co", "4e", 0.25, 0.5467, 0.0691], ["Co", "4e", 0.25, 0.5832, 0.5051], ["P", "2b", 0.25, 0.75, 0.1557], ["P", "2b", 0.25, 0.75, 0.6184], ["P", "4e", 0.25, 0.0959, 0.607], ["P", "4e", 0.25, 0.5613, 0.8843]], "relaxed_in": "r²SCAN", "starting_structure": "a calculated one from the Materials Project"}, "ground_state": {"method": "r²SCAN", "program": "our DFT code", "energy_above_hull_meV_per_atom": 1, "magnetic_order_without_4f_moments": "ferromagnetic"}, "run_times": {"this_property": ["Our DFT code, r²SCAN single point with Bader charges (36 atoms, 224 k-points, spin-polarised): 4.2 min on 16 vCPUs (AMD EPYC)."]}}